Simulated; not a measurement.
{"formula": "PrNi", "space_group": "Cmcm", "property": "relaxed structure and ground state", "method": {"name": "BEEF-vdW", "program": "VASP 6.6.1", "in_general": "The crystal is relaxed with density functional theory in VASP, a plane-wave PAW code, using BEEF-vdW, a nonlocal van der Waals functional that was trained on molecules, solids and surfaces, with spin. DFT starts from a learned potential's guess (PET-MAD or PET-OMat) where that lies near the starting structure, and from the starting structure too where the guess goes far. A few collinear magnetic orders are tried wherever a moment survives, and the relaxation keeps the starting symmetry unless such an order lowers it. All this is at 0 K, for perfectly ordered crystals, without zero-point energy, spin–orbit coupling or a Hubbard U. VASP gives the energies, forces and stresses, and our own optimiser moves the atoms and the cell, with the stress corrected for the finite cutoff.", "caveats": ["Holding 4f in the core can leave false steps in formation energy against La and Lu, which keep it in the valence. We haven't measured them in BEEF-vdW. A frozen 4f shell overstates the lanthanides' contraction. In our r²SCAN tests against measured cells, insulators' volumes were typically 2% too large with Pr or Nd and 1 to 2% too small with Dy to Tm, against 0.5% too large with Y, La or Lu.", "Our PAW files hold the 4f electrons of Pr in the core, as those of a trivalent ion, so its 4f moments and levels are left out unless a method treats that shell by name."]}, "notes": ["Pr is calculated as trivalent, with its 4f electrons held in the core, so their moment and levels are left out.", "Holding 4f in the core can leave false steps in formation energy against La and Lu, which keep it in the valence. We haven't measured them in BEEF-vdW. A frozen 4f shell overstates the lanthanides' contraction. In our r²SCAN tests against measured cells, insulators' volumes were typically 2% too large with Pr or Nd and 1 to 2% too small with Dy to Tm, against 0.5% too large with Y, La or Lu."], "structure": {"cell": {"a": 3.879, "b": 10.726, "c": 4.407}, "sites": [["Pr", "4c", 0, 0.1376, 0.25], ["Ni", "4c", 0, 0.4271, 0.25]], "relaxed_in": "BEEF-vdW", "starting_structure": "a measured one from the Crystallography Open Database", "before_relaxation": {"space_group": "Cmcm", "cell": {"a": 3.831, "b": 10.543, "c": 4.369}, "sites": [["Pr", "4c", 0, 0.1382, 0.25], ["Ni", "4c", 0, 0.4276, 0.25]]}}, "values": {"volume_Å3_per_atom": 22.92, "density_g_per_cm3": 7.23, "formation_energy_eV_per_atom": -0.328, "band_gap_eV": 0.0, "magnetic_order_without_4f_moments": "none"}, "measured": ["Measured at an unlisted temperature: a = 3.831 Å, b = 10.543 Å and c = 4.369 Å (Physical Review B 68, 134452, 2003; COD 1534001). The relaxed volume is 3.9% larger. In the measured cell, the relaxed fractional coordinates put every atom within 0.01 Å of its measured place."], "notes_on_the_results": {"notes": ["Relaxed PrNi: space group Cmcm, 4 atoms in the primitive cell, 22.92 Å³ per atom, 7.23 g/cm³", "Neighbours: Pr has 7 Ni (2 at 2.98, 4 at 3.02 and 1 at 3.10 Å) and 8 Pr (2 at 3.68, 4 at 3.80 and 2 at 3.88 Å). Ni has 2 Ni at 2.70 Å (109° apart) and 7 Pr (2 at 2.98, 4 at 3.02 and 1 at 3.10 Å).", "Formation energy: −0.328 eV per atom, from double hcp Pr (space group P6_3/mmc) and ferromagnetic fcc Ni (space group Fm-3m).", "Magnetism: no moments. No lower state came from starting with parallel spins. Pr's 4f moment is left out, since its 4f electrons are held in the core.", "Band gap (BEEF-vdW): none, so it is a metal. The density of states at the Fermi level, averaged over about 0.1 eV, is 0.82 per eV per atom."]}, "run_times": {"this_calculation": ["VASP, BEEF-vdW single point, 3 runs (4 atoms, light settings): from 51 s (240 k-points) to 67 s (240 k-points, spin-polarised) on 16 vCPUs, summing to 2.9 min.", "The learned potential PET-OMat, finite-difference Hessian to precondition DFT's relaxation, 2 runs (4 atoms): 8 to 10 s each on 4 vCPUs (AMD EPYC).", "VASP, BEEF-vdW relaxation, 2 runs (4 atoms): 2.8 min (200 k-points, 6 steps) and 13 min (1,200 k-points, 7 steps) on 16 vCPUs (Intel Xeon).", "VASP, BEEF-vdW single point with band energies (4 atoms, 480 k-points, bands at 238 k-points): 2.6 min on 16 vCPUs (AMD EPYC).", "Together these used 5.6 vCPU-hours."]}}